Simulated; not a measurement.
{"material": "amorphous B₅₃Si₄₇ oxide", "family": "silicate glasses and oxynitrides", "design": {"base": "Si", "second": "B", "second_percent": 53, "third": null, "third_percent": 0, "fourth": null, "fourth_percent": 0, "nitrogen": 0}, "nominal_atomic_percent": {"B": 19.38, "O": 63.44, "Si": 17.18}, "method": "One cell of this glass, which learned potentials quenched from the melt and DFT then relaxed. One cell's values scatter about the glass's. Springs kept the hot anions from pairing. So fast a quench leaves more disorder than a real glass has, and the composition may really crystallise or unmix. VASP then calculated the cells in r²SCAN+rVV10 at one k-point, without spin. A cell counts as relaxed if no force is over 0.15 eV/Å. A learned potential proposes how the ions follow a strain or a field, and directions in which it slides are pinned. That can leave one cell's modulus a fifth too high. The moduli are Voigt's averages, an upper bound. Neighbours are counted within 1.32 times the cation's usual distance to its three nearest anions, and their means are over the cations. The mean bond length averages each kind of bond's median. The formation energy is from the elements' crystals and molecules, whose runs had their own cutoff and k-meshes, with no correction. The electrons' responses are plain r²SCAN's. The spectrum is of independent electrons on a finer mesh, with the empty bands raised by HSE06's shift. Tauc's line is fitted where α is 30,000 to 200,000 per cm, and no gap is given where it ends well below the cells' lowest transitions. The index is at 633 nm, from ε∞ in a finite field, with that spectrum's dispersion.", "check_against_measurements": {"summary": "Against measurements on dense films and bulk glasses of oxides and oxynitrides, this method's mean error, and its root-mean-square error in a change, were: density 1% low and 5% (45 cases); Young's modulus 18% low and 21% (29 cases); index 1% high and 3% (34 cases); dielectric constant κ 3% low and 37% (76 cases); Tauc gap 13% low and 23% (31 cases, and 1 with no value). Over amorphous materials of all sorts, they were 1% high and 2% for 50 bond lengths, and 1% high and 13% for 53 coordination numbers. No formation energy or thermal conductivity was compared.", "properties": {"density": {"bar": "met", "least_change_taken_as_resolved": "12%"}, "Young's modulus": {"bar": "missed, with an error in a change of 21% (23% among films), against a bar of 11% and 64% for predicting no change", "least_change_taken_as_resolved": "26%"}, "refractive index": {"bar": "missed, with an error in a change of 4.1% among films, against a bar of 3.5% and 19% for predicting no change", "least_change_taken_as_resolved": "7%"}, "dielectric constant κ": {"bar": "missed, with an error in a change of 37% (45% among films), against a bar of 15% and 90% for predicting no change", "least_change_taken_as_resolved": "57%"}, "Tauc gap": {"bar": "missed, with an error in a change of 23%, against a bar of 9% and 39% for predicting no change", "least_change_taken_as_resolved": "26%"}, "mean bond length": {"bar": "missed, with an error in a change of 2.7% among films, against a bar of 2% and 22% for predicting no change", "least_change_taken_as_resolved": "4%"}, "mean coordination number": {"bar": "missed, with an error in a change of 13% (15% among films), against a bar of 10% and 69% for predicting no change", "least_change_taken_as_resolved": "17%"}}}, "atoms_in_the_cell": {"B": 20, "O": 66, "Si": 18}, "density_g_per_cm3": 2.053, "youngs_modulus_gpa": 36.271, "mean_coordination": 3.5, "mean_bond_length_angstrom": 1.5, "formation_energy_ev_per_atom": -2.768, "static_dielectric_constant": 3.674, "refractive_index": 1.467, "tauc_gap_ev": 7.935, "bulk_modulus_gpa": 28.12, "shear_modulus_gpa": 14.113, "electronic_dielectric_constant": 2.13, "hse06_gap_between_levels_at_gamma_ev": 6.969, "failures": [], "structure_from_the_learned_potential": {"cubic_cell_side_angstrom": 11.247, "positions_angstrom": {"B": [[0.892, 5.272, 6.813], [3.997, 2.819, 4.389], [10.299, 10.573, 3.227], [7.414, 10.656, 10.28], [6.129, 6.119, 4.23], [4.093, 4.548, 0.944], [4.357, 2.162, 0.215], [3.611, 9.913, 2.613], [5.049, 8.375, 3.897], [8.164, 4.113, 0.708], [9.917, 5.127, 5.556], [10.729, 2.455, 9.616], [7.132, 9.368, 4.951], [9.556, 9.619, 10.135], [2.632, 5.053, 8.665], [4.123, 8.066, 7.1], [2.595, 9.575, 5.905], [0.756, 4.965, 4.224], [3.067, 4.79, 5.414], [10.904, 9.626, 0.939]], "O": [[3.527, 4.116, 4.34], [5.188, 2.46, 8.482], [9.169, 0.005, 2.896], [1.169, 1.81, 6.173], [9.474, 4.464, 0.722], [2.733, 4.583, 0.969], [8.219, 1.914, 4.503], [3.558, 1.825, 10.41], [7.165, 0.737, 10.415], [9.98, 5.929, 9.776], [7.163, 2.551, 6.788], [3.953, 8.729, 3.183], [2.836, 3.715, 8.655], [10.071, 8.756, 6.317], [6.282, 5.383, 5.361], [11.178, 3.643, 10.114], [7.823, 2.792, 0.606], [9.373, 6.428, 5.305], [5.346, 7.519, 9.995], [11.238, 10.945, 7.078], [10.785, 10.554, 4.507], [2.961, 8.198, 10.77], [1.644, 5.059, 5.485], [4.08, 11.097, 3.087], [8.663, 7.123, 7.775], [2.734, 9.841, 1.576], [6.443, 7.592, 1.143], [6.631, 0.612, 2.872], [3.376, 5.879, 9.464], [7.579, 8.285, 5.636], [9.864, 10.051, 0.16], [5.132, 7.05, 4.201], [1.35, 9.043, 5.813], [9.624, 1.807, 10.109], [0.46, 5.652, 0.527], [3.716, 2.063, 5.488], [1.632, 5.588, 7.892], [6.079, 4.807, 7.852], [11.007, 9.9, 2.274], [0.643, 8.902, 0.363], [10.146, 8.552, 9.522], [6.01, 9.295, 4.176], [7.925, 7.474, 10.264], [4.743, 3.462, 0.452], [7.22, 5.077, 0.692], [7.768, 10.581, 4.984], [3.03, 1.206, 7.906], [3.835, 5.192, 6.429], [2.794, 10.913, 5.816], [4.819, 1.178, 1.016], [3.463, 8.259, 8.27], [4.716, 2.389, 3.338], [10.737, 4.745, 4.393], [3.701, 8.745, 6.002], [9.732, 1.815, 6.625], [6.844, 5.833, 3.119], [5.209, 7.222, 7.06], [10.844, 5.203, 6.753], [0.198, 1.873, 8.614], [2.133, 7.183, 1.755], [1.404, 5.124, 3.078], [7.563, 3.161, 9.309], [4.768, 5.631, 1.422], [8.903, 4.174, 5.794], [8.49, 10.232, 9.535], [6.568, 9.734, 10.837]], "Si": [[11.158, 9.832, 5.905], [11.163, 1.315, 7.124], [3.641, 2.334, 8.885], [2.129, 8.52, 0.85], [8.937, 7.618, 6.254], [5.403, 5.669, 6.683], [6.519, 3.255, 8.084], [6.576, 8.105, 10.851], [10.573, 4.932, 10.894], [5.101, 0.993, 2.59], [2.665, 1.178, 6.337], [8.535, 2.648, 5.911], [6.325, 6.036, 1.599], [9.193, 7.246, 9.288], [3.783, 7.448, 9.64], [8.061, 2.082, 10.418], [7.923, 0.487, 3.831], [1.677, 5.651, 1.576]]}}, "structure_relaxed_by_dft": {"cubic_cell_side_angstrom": 11.286, "positions_angstrom": {"B": [[0.903, 5.294, 6.827], [4.005, 2.823, 4.412], [10.339, 10.614, 3.244], [7.444, 10.698, 10.304], [6.129, 6.143, 4.248], [4.112, 4.582, 0.935], [4.394, 2.179, 0.213], [3.621, 9.943, 2.633], [5.032, 8.403, 3.957], [8.187, 4.13, 0.704], [9.959, 5.149, 5.569], [10.748, 2.468, 9.639], [7.148, 9.39, 4.979], [9.596, 9.654, 10.17], [2.651, 5.058, 8.69], [4.141, 8.094, 7.134], [2.605, 9.612, 5.934], [0.774, 4.988, 4.236], [3.088, 4.814, 5.434], [10.951, 9.669, 0.945]], "O": [[3.551, 4.128, 4.369], [5.202, 2.486, 8.47], [9.204, 0.013, 2.923], [1.166, 1.799, 6.205], [9.5, 4.471, 0.682], [2.752, 4.622, 0.969], [8.229, 1.906, 4.538], [3.619, 1.826, 10.432], [7.194, 0.741, 10.448], [10.024, 5.965, 9.813], [7.215, 2.58, 6.834], [3.924, 8.774, 3.262], [2.848, 3.716, 8.691], [10.112, 8.773, 6.325], [6.297, 5.41, 5.383], [11.206, 3.666, 10.114], [7.835, 2.804, 0.616], [9.395, 6.447, 5.325], [5.365, 7.539, 10.032], [11.264, 10.975, 7.1], [10.82, 10.584, 4.527], [2.964, 8.175, 10.817], [1.662, 5.089, 5.498], [4.097, 11.138, 3.079], [8.706, 7.147, 7.8], [2.78, 9.848, 1.565], [6.483, 7.62, 1.128], [6.652, 0.608, 2.894], [3.401, 5.888, 9.48], [7.607, 8.311, 5.667], [9.903, 10.078, 0.162], [5.128, 7.073, 4.234], [1.355, 9.087, 5.838], [9.637, 1.84, 10.143], [0.46, 5.644, 0.535], [3.698, 2.078, 5.511], [1.65, 5.586, 7.907], [6.111, 4.836, 7.881], [11.048, 9.947, 2.283], [0.657, 8.949, 0.37], [10.18, 8.584, 9.551], [6.006, 9.316, 4.229], [7.953, 7.506, 10.28], [4.754, 3.487, 0.452], [7.252, 5.104, 0.706], [7.791, 10.602, 4.988], [3.043, 1.209, 7.935], [3.858, 5.21, 6.455], [2.809, 10.952, 5.848], [4.86, 1.204, 1.029], [3.485, 8.28, 8.31], [4.731, 2.379, 3.372], [10.79, 4.783, 4.404], [3.71, 8.779, 6.042], [9.774, 1.822, 6.635], [6.839, 5.869, 3.127], [5.228, 7.248, 7.086], [10.891, 5.229, 6.764], [0.172, 1.86, 8.643], [2.108, 7.208, 1.768], [1.424, 5.133, 3.087], [7.559, 3.183, 9.367], [4.793, 5.667, 1.405], [8.955, 4.18, 5.796], [8.535, 10.28, 9.573], [6.6, 9.762, 10.848]], "Si": [[11.193, 9.86, 5.925], [11.194, 1.308, 7.149], [3.665, 2.34, 8.906], [2.138, 8.539, 0.849], [8.969, 7.642, 6.276], [5.426, 5.696, 6.713], [6.544, 3.282, 8.117], [6.603, 8.132, 10.873], [10.615, 4.949, 10.916], [5.124, 0.997, 2.602], [2.67, 1.177, 6.367], [8.572, 2.66, 5.932], [6.349, 6.069, 1.596], [9.23, 7.276, 9.316], [3.8, 7.457, 9.676], [8.073, 2.097, 10.464], [7.947, 0.483, 3.85], [1.679, 5.667, 1.583]]}}, "run_times": ["melt and quench on the learned potential PET-MAD-S 1.6 (with VASP's single points, to correct its pressure), 4 runs (101 to 104 atoms): 3,390 to 3,725 s each on 4 vCPUs (Intel Xeon).", "r²SCAN+rVV10 relaxation in VASP, 6 runs (96 to 104 atoms): 247 to 1,153 s each on 16 vCPUs (AMD EPYC, Intel Xeon).", "r²SCAN response to a field in VASP, 4 runs (101 to 104 atoms): 919 to 1,781 s each on 16 vCPUs (AMD EPYC).", "r²SCAN response to a field in VASP (again, by damped steps, as the Born charges had missed their sum rule), 3 runs (101 to 104 atoms): 1,245 to 2,632 s each on 16 vCPUs (AMD EPYC, Intel Xeon).", "r²SCAN+rVV10 force constants in VASP, 4 runs (101 to 104 atoms): 441 to 637 s each on 16 vCPUs (AMD EPYC, Intel Xeon).", "r²SCAN+rVV10 elastic constants in VASP, 6 runs (96 to 104 atoms): 636 to 1,100 s each on 16 vCPUs (AMD EPYC, Intel Xeon).", "HSE06 levels in VASP, 4 runs (101 to 104 atoms): 143 to 245 s each on 16 vCPUs (AMD EPYC).", "r²SCAN optical spectrum in VASP, 4 runs (101 to 104 atoms): 465 to 765 s each on 16 vCPUs (AMD EPYC, Intel Xeon).", "melt and quench on the learned potential PET-MAD-S 1.6, 2 runs (96 to 104 atoms): 4,275 to 4,568 s each on 4 vCPUs (AMD EPYC)."]}